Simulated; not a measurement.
{"formula": "Cs2NaRhCl6", "space_group": "Fm-3m", "property": "Bader charges", "method": {"name": "r²SCAN+rVV10, with Bader's analysis of the density", "program": "our DFT code", "known_error": "In our tests on over 100 crystals, our DFT code's and VASP's mean charges of an element differed by 0.01 e in the median, and by about 0.3 e at most, in perchlorates, where our DFT code's match a calculation with all the electrons."}, "notes": ["A Bader charge is not an oxidation state: in a salt it's usually smaller, and in an alloy it also counts how the atoms share the space.", "Our own script averages the atoms' charges, and gives any maximum of the density on a bond between two like atoms of a non-metal or metalloid to those atoms.", "The remaining notes are on the crystal's structure and ground state.", "In our tests on compounds of Rh, Ir, Pd, Pt or Au with oxygen or a halogen, the gap in r²SCAN+rVV10 was typically 30 to 50% narrower than HSE06's, which may itself be too wide."], "values": {"mean_charges_e": {"Cs": 0.87, "Na": 0.89, "Rh": 1.05, "Cl": -0.61}, "mean_basin_volumes_Å3": {"Cs": 34.9, "Na": 8.9, "Rh": 13.2, "Cl": 28.8}}, "structure": {"cell": {"a": 10.195}, "sites": [["Cs", "8c", 0.25, 0.25, 0.25], ["Na", "4a", 0, 0, 0], ["Rh", "4b", 0.5, 0.5, 0.5], ["Cl", "24e", 0.2687, 0, 0]], "relaxed_in": "r²SCAN+rVV10", "starting_structure": "a calculated one from the Alexandria database"}, "ground_state": {"method": "r²SCAN+rVV10", "program": "our DFT code", "energy_above_hull_meV_per_atom": 0, "magnetic_order": "none"}, "run_times": {"this_property": ["Our DFT code, r²SCAN+rVV10 single point with Bader charges (10 atoms, 5×5×5 k-mesh): 13 s on 4 vCPUs (Intel Xeon)."]}}